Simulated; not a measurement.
{"formula": "CaMg2Ga2N4", "space_group": "Cm", "property": "Seebeck coefficient against doping and temperature", "of": {"carriers": "holes"}, "method": {"name": "Boltzmann equation at a constant relaxation time, on r²SCAN's bands with spin–orbit coupling", "program": "The DFT code and BoltzTraP2 26.3.1", "known_error": "In our only tests with gaps over 1 eV in r²SCAN, on three oxides and TiCoSb, whose gaps reach 2.2 eV, it fell short of all 14 measured coefficients, typically by a third."}, "notes": ["BoltzTraP2 interpolated the bands from 387 k-points that symmetry leaves distinct, and misses further points near the edges by about 1 meV.", "Each mass is that of one parabolic band with as many holes and the same conductivity or Seebeck coefficient.", "The values without an axis are for grains of all orientations side by side. In so low a symmetry the axes are the conductivity's principal ones, which are found anew at each doping and temperature.", "While one sign of carrier conducts, the coefficient depends on how the relaxation time changes with energy, and not on its length. The second set of values has scattering in proportion to the density of states, which in doped crystals missed measurements by more, nearly always falling short, and sometimes had the wrong sign.", "Doping only moves the Fermi level in the static crystal's bands, which is crude at 10²¹ per cm³. Phonon drag and polarons are left out, and whether the crystal can be so doped or so heated isn't calculated.", "The remaining notes are on the crystal's structure and ground state.", "The gap in r²SCAN is typically 20 to 30% too narrow, by our tests."], "caution": "Some of these results are doubtful; see the notes after them.", "structure": {"cell": {"a": 11.35, "b": 3.291, "c": 8.157, "beta": 132.48}, "sites": [["Ca", "2a", 0, 0, 0], ["Mg", "2a", 0.2049, 0, 0.8536], ["Mg", "2a", 0.6699, 0, 0.4882], ["Ga", "2a", 0.4126, 0, 0.6173], ["Ga", "2a", 0.8525, 0, 0.2175], ["N", "2a", 0.2808, 0, 0.6911], ["N", "2a", 0.4386, 0, 0.1908], ["N", "2a", 0.6272, 0, 0.9137], ["N", "2a", 0.8484, 0, 0.4473]], "relaxed_in": "r²SCAN", "starting_structure": "a calculated one, made by putting other elements into a structure from the Materials Project or the Crystallography Open Database and relaxing it with the learned potential PET-OMat"}, "values": {"net_doping_per_cm3": [1e+18, 1e+19, 1e+20, 1e+21], "seebeck_coefficient_microvolt_per_K": {"300 K": [739, 540, 344, 155], "600 K": [807, 608, 410, 214], "900 K": [847, 649, 451, 254]}, "seebeck_coefficient_with_scattering_by_density_of_states_microvolt_per_K": {"300 K": [677, 479, 288, 135], "600 K": [776, 578, 380, 190], "900 K": [817, 618, 420, 224]}, "seebeck_coefficient_by_axis_microvolt_per_K": {"best conducting": {"300 K": [748, 550, 353, 156], "600 K": [805, 607, 408, 210], "900 K": [845, 647, 448, 251]}, "second": {"300 K": [718, 520, 324, 148], "600 K": [805, 607, 409, 216], "900 K": [851, 653, 455, 260]}, "third": {"300 K": [740, 542, 346, 164], "600 K": [814, 616, 418, 222], "900 K": [849, 650, 452, 254]}}, "conductivity_over_relaxation_time_1e18_per_ohm_m_s": {"300 K": [0.013, 0.13, 1.3, 12], "600 K": [0.011, 0.11, 1.1, 11], "900 K": [0.01, 0.1, 1.0, 9.8]}, "conductivity_over_relaxation_time_by_axis_1e18_per_ohm_m_s": {"best conducting": {"300 K": [0.022, 0.22, 2.2, 22], "600 K": [0.019, 0.19, 1.9, 19], "900 K": [0.017, 0.17, 1.7, 17]}, "second": {"300 K": [0.011, 0.11, 1.1, 9.1], "600 K": [0.0088, 0.088, 0.87, 8.3], "900 K": [0.0079, 0.079, 0.79, 7.7]}, "third": {"300 K": [0.0062, 0.062, 0.61, 5.8], "600 K": [0.0057, 0.057, 0.57, 5.6], "900 K": [0.0053, 0.053, 0.53, 5.2]}}, "fermi_level_below_the_valence_band_top_eV": {"300 K": [-0.15, -0.09, -0.03, 0.04], "600 K": [-0.37, -0.25, -0.13, 0.01], "900 K": [-0.6, -0.42, -0.24, -0.05]}, "conductivity_mass_in_electron_masses": {"300 K": [2.2, 2.2, 2.2, 2.3], "600 K": [2.5, 2.5, 2.5, 2.6], "900 K": [2.8, 2.8, 2.8, 2.9]}, "seebeck_mass_in_electron_masses": {"300 K": [6.7, 6.7, 6.7, 6.4], "600 K": [5.6, 5.7, 5.6, 5.4], "900 K": [5.2, 5.2, 5.2, 5.0]}, "highest_power_factor_over_relaxation_time_1e10_W_per_m_K2_s": {"300 K": 30, "600 K": 50, "900 K": 64}, "doping_at_that_power_factor_per_cm3": {"300 K": 9e+20, "600 K": 1e+21, "900 K": 1e+21}, "seebeck_coefficient_at_that_power_factor_microvolt_per_K": {"300 K": 167, "600 K": 214, "900 K": 254}, "gap_of_these_bands_eV": 2.18}, "ground_state": {"method": "r²SCAN", "program": "dft", "energy_above_hull_meV_per_atom": 14, "magnetic_order": "none"}, "notes_on_the_results": {"notes": ["The bands have a gap of 2.18 eV, against a gap of 2.18 eV without spin–orbit coupling.", "Within 0.3 eV of their top, the valence bands have maxima at Γ (one valley, shared by 2 bands), at Γ (one valley, in one spin–orbit branch, 0.07 eV lower), at the zone-boundary point k = (0, 0, 0.5) (one valley, in one spin–orbit branch, 0.20 eV lower), at a point near k = (0.3, 0, 0.01) (2 valleys, 0.22 eV lower) and further off at other points. Here k is in the reciprocal axes of the conventional cell. Valleys with a barrier of under 15 meV between them count as one. Where the coupling parts the spins, a valley that is named for a point may lie beside it.", "The highest power factor is sought among the dopings of 10¹⁷ to 10²¹ per cm³ that give the coefficient the carriers' own sign, and leave the Fermi level within 0.5 eV of the gap. At 600 and 900 K it is still rising at one of those limits."]}, "run_times": {"this_property": ["r²SCAN+SOC single point with band energies, 3 runs (9 atoms, 81 k-points): from 19 s (bands at 104 k-points) to 26 s (bands at 219 k-points) on 16 vCPUs (AMD EPYC), summing to 67 s.", "BoltzTraP2, band interpolation and Boltzmann transport (9 atoms, 14 bands, 387 irreducible k-points): 10 s on 4 vCPUs (Intel Xeon).", "BoltzTraP2, band interpolation and search for valleys (9 atoms, 14 bands, 387 irreducible k-points): 8 s on 4 vCPUs (Intel Xeon).", "Together these used 19 vCPU-minutes."]}}